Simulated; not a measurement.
{"formula": "Ba2MoO3F4", "space_group": "Cc", "property": "infrared spectrum", "method": {"name": "r²SCAN, from the harmonic vibrations at Γ and the Born charges", "program": "dft", "known_error": "In our tests of r²SCAN on 200 measured infrared and Raman lines of 41 crystals, half of the frequencies were within 1.6% and nine in ten within 7%, soft ones worst, but no intensity was compared with a measurement."}, "notes": ["By symmetry, the optical modes are 28A′ + 29A″, seen in both Raman and infrared spectra.", "Only a few kinds of bond are examined in naming a mode's motion, so it may also stretch others.", "The lines are at their harmonic, transverse frequencies. Stability away from Γ wasn't calculated. Intensities are areas, averaged over directions and for a mole of the formula as it's written. A relative one has the largest as 100. Brackets give the direction of the field that is absorbed. Only the main shares of the kinetic energy are given.", "The remaining notes are on the crystal's structure and ground state.", "In a wide-gap oxide of Ti, V, Nb, Ta, Mo or W, the gap in r²SCAN is typically 0 to 15% below the measured edge of absorption, by our tests."], "structure": {"cell": {"a": 11.421, "b": 9.428, "c": 7.198, "beta": 126.12}, "sites": [["Ba", "4a", 0, 0.1163, 0], ["Ba", "4a", 0.2072, 0.3214, 0.6803], ["Mo", "4a", 0.3839, 0.0343, 0.5581], ["O", "4a", 0.0587, 0.4085, 0.1787], ["O", "4a", 0.2834, 0.1823, 0.394], ["O", "4a", 0.3688, 0.061, 0.795], ["F", "4a", 0.0011, 0.1519, 0.3771], ["F", "4a", 0.1858, 0.0817, 0.8896], ["F", "4a", 0.3176, 0.464, 0.059], ["F", "4a", 0.4613, 0.1675, 0.1899]], "relaxed_in": "r²SCAN", "starting_structure": "a calculated one from the Materials Project"}, "values": {"infrared_active_lines": 57, "strongest_line_cm-1": 642, "its_intensity_km_per_mol": 1941, "total_intensity_km_per_mol": 6059, "highest_polar_longitudinal_frequency_cm-1": 952, "lines": [{"frequency_cm-1": 59, "symmetry": "A′ (⊥ b)", "relative_intensity": 2, "raman_active": true, "kinetic_energy": "Ba 54%, Mo 21%, F 19%"}, {"frequency_cm-1": 66, "symmetry": "A″ (∥ b)", "relative_intensity": 0, "raman_active": true, "kinetic_energy": "Ba 65%, F 17%"}, {"frequency_cm-1": 74, "symmetry": "A″ (∥ b)", "relative_intensity": 0, "raman_active": true, "kinetic_energy": "Ba 83%"}, {"frequency_cm-1": 77, "symmetry": "A′ (⊥ b)", "relative_intensity": 0, "raman_active": true, "kinetic_energy": "Ba 83%"}, {"frequency_cm-1": 84, "symmetry": "A′ (⊥ b)", "relative_intensity": 0, "raman_active": true, "kinetic_energy": "Ba 66%, Mo 18%"}, {"frequency_cm-1": 90, "symmetry": "A″ (∥ b)", "relative_intensity": 0, "raman_active": true, "kinetic_energy": "Ba 77%"}, {"frequency_cm-1": 94, "symmetry": "A″ (∥ b)", "relative_intensity": 0, "raman_active": true, "kinetic_energy": "Ba 58%, O 18%, F 16%"}, {"frequency_cm-1": 95, "symmetry": "A′ (⊥ b)", "relative_intensity": 0, "raman_active": true, "kinetic_energy": "Ba 92%"}, {"frequency_cm-1": 103, "symmetry": "A″ (∥ b)", "relative_intensity": 5, "raman_active": true, "kinetic_energy": "Ba 63%"}, {"frequency_cm-1": 105, "symmetry": "A′ (⊥ b)", "relative_intensity": 2, "raman_active": true, "kinetic_energy": "Ba 44%, Mo 23%, F 22%"}, {"frequency_cm-1": 114, "symmetry": "A″ (∥ b)", "relative_intensity": 1, "raman_active": true, "kinetic_energy": "F 55%, Ba 34%"}, {"frequency_cm-1": 121, "symmetry": "A″ (∥ b)", "relative_intensity": 0, "raman_active": true, "kinetic_energy": "Ba 46%, O 31%, F 21%"}, {"frequency_cm-1": 128, "symmetry": "A′ (⊥ b)", "relative_intensity": 0, "raman_active": true, "kinetic_energy": "Ba 82%, F 15%"}, {"frequency_cm-1": 134, "symmetry": "A″ (∥ b)", "relative_intensity": 1, "raman_active": true, "kinetic_energy": "Ba 74%"}, {"frequency_cm-1": 139, "symmetry": "A′ (⊥ b)", "relative_intensity": 3, "raman_active": true, "kinetic_energy": "F 63%"}, {"frequency_cm-1": 141, "symmetry": "A′ (⊥ b)", "relative_intensity": 1, "raman_active": true, "kinetic_energy": "O 33%, F 29%, Mo 28%"}, {"frequency_cm-1": 145, "symmetry": "A″ (∥ b)", "relative_intensity": 0, "raman_active": true, "kinetic_energy": "F 68%"}, {"frequency_cm-1": 151, "symmetry": "A″ (∥ b)", "relative_intensity": 0, "raman_active": true, "kinetic_energy": "F 50%, O 22%, Mo 20%"}, {"frequency_cm-1": 152, "symmetry": "A′ (⊥ b)", "relative_intensity": 6, "raman_active": true, "kinetic_energy": "F 67%, Ba 15%"}, {"frequency_cm-1": 170, "symmetry": "A″ (∥ b)", "relative_intensity": 0, "raman_active": true, "kinetic_energy": "F 70%"}, {"frequency_cm-1": 170, "symmetry": "A′ (⊥ b)", "relative_intensity": 0, "raman_active": true, "kinetic_energy": "F 87%"}, {"frequency_cm-1": 179, "symmetry": "A′ (⊥ b)", "relative_intensity": 21, "raman_active": true, "kinetic_energy": "F 77%"}, {"frequency_cm-1": 185, "symmetry": "A″ (∥ b)", "relative_intensity": 0, "raman_active": true, "kinetic_energy": "F 79%"}, {"frequency_cm-1": 186, "symmetry": "A′ (⊥ b)", "relative_intensity": 17, "raman_active": true, "kinetic_energy": "O 51%, F 41%"}, {"frequency_cm-1": 195, "symmetry": "A′ (⊥ b)", "relative_intensity": 11, "raman_active": true, "kinetic_energy": "F 78%"}, {"frequency_cm-1": 202, "symmetry": "A″ (∥ b)", "relative_intensity": 8, "raman_active": true, "kinetic_energy": "F 68%, Mo 16%"}, {"frequency_cm-1": 205, "symmetry": "A′ (⊥ b)", "relative_intensity": 23, "raman_active": true, "kinetic_energy": "F 75%, O 16%"}, {"frequency_cm-1": 209, "symmetry": "A″ (∥ b)", "relative_intensity": 4, "raman_active": true, "kinetic_energy": "F 72%, O 16%"}, {"frequency_cm-1": 214, "symmetry": "A′ (⊥ b)", "relative_intensity": 3, "raman_active": true, "kinetic_energy": "F 56%, O 35%"}, {"frequency_cm-1": 215, "symmetry": "A″ (∥ b)", "relative_intensity": 2, "raman_active": true, "kinetic_energy": "F 85%"}, {"frequency_cm-1": 228, "symmetry": "A′ (⊥ b)", "relative_intensity": 1, "raman_active": true, "kinetic_energy": "F 58%, O 39%"}, {"frequency_cm-1": 230, "symmetry": "A″ (∥ b)", "relative_intensity": 0, "raman_active": true, "kinetic_energy": "F 85%"}, {"frequency_cm-1": 241, "symmetry": "A′ (⊥ b)", "relative_intensity": 5, "raman_active": true, "kinetic_energy": "F 86%"}, {"frequency_cm-1": 246, "symmetry": "A″ (∥ b)", "relative_intensity": 0, "raman_active": true, "kinetic_energy": "F 47%, O 46%"}, {"frequency_cm-1": 250, "symmetry": "A′ (⊥ b)", "relative_intensity": 4, "raman_active": true, "kinetic_energy": "O 73%, F 22%"}, {"frequency_cm-1": 267, "symmetry": "A″ (∥ b)", "relative_intensity": 0, "raman_active": true, "kinetic_energy": "F 64%, O 25%"}, {"frequency_cm-1": 270, "symmetry": "A′ (⊥ b)", "relative_intensity": 0, "raman_active": true, "kinetic_energy": "F 68%, O 21%"}, {"frequency_cm-1": 271, "symmetry": "A″ (∥ b)", "relative_intensity": 0, "raman_active": true, "kinetic_energy": "F 42%, O 37%, Mo 20%"}, {"frequency_cm-1": 308, "symmetry": "A′ (⊥ b)", "relative_intensity": 5, "raman_active": true, "kinetic_energy": "F 70%, O 21%"}, {"frequency_cm-1": 320, "symmetry": "A″ (∥ b)", "relative_intensity": 0, "raman_active": true, "kinetic_energy": "O 59%, F 26%"}, {"frequency_cm-1": 329, "symmetry": "A′ (⊥ b)", "relative_intensity": 4, "raman_active": true, "kinetic_energy": "F 70%, O 21%"}, {"frequency_cm-1": 331, "symmetry": "A″ (∥ b)", "relative_intensity": 0, "raman_active": true, "kinetic_energy": "F 85%"}, {"frequency_cm-1": 361, "symmetry": "A″ (∥ b)", "relative_intensity": 1, "raman_active": true, "kinetic_energy": "F 76%, O 22%"}, {"frequency_cm-1": 388, "symmetry": "A′ (⊥ b)", "relative_intensity": 1, "raman_active": true, "kinetic_energy": "O 56%, F 41%"}, {"frequency_cm-1": 393, "symmetry": "A′ (⊥ b)", "relative_intensity": 0, "raman_active": true, "kinetic_energy": "O 78%, F 18%"}, {"frequency_cm-1": 397, "symmetry": "A″ (∥ b)", "relative_intensity": 0, "raman_active": true, "kinetic_energy": "O 53%, F 44%"}, {"frequency_cm-1": 404, "symmetry": "A″ (∥ b)", "relative_intensity": 0, "raman_active": true, "kinetic_energy": "O 67%, F 26%"}, {"frequency_cm-1": 419, "symmetry": "A″ (∥ b)", "relative_intensity": 5, "raman_active": true, "kinetic_energy": "O 46%, F 44%"}, {"frequency_cm-1": 429, "symmetry": "A′ (⊥ b)", "relative_intensity": 0, "raman_active": true, "kinetic_energy": "F 54%, O 35%"}, {"frequency_cm-1": 449, "symmetry": "A′ (⊥ b)", "relative_intensity": 0, "raman_active": true, "kinetic_energy": "O 61%, F 28%"}, {"frequency_cm-1": 488, "symmetry": "A″ (∥ b)", "relative_intensity": 7, "raman_active": true, "kinetic_energy": "O 53%, Mo 44%"}, {"frequency_cm-1": 642, "symmetry": "A′ (⊥ b)", "relative_intensity": 100, "raman_active": true, "kinetic_energy": "O 93%", "motion": "stretches Mo–O"}, {"frequency_cm-1": 817, "symmetry": "A″ (∥ b)", "relative_intensity": 18, "raman_active": true, "kinetic_energy": "O 84%, Mo 16%", "motion": "stretches Mo–O"}, {"frequency_cm-1": 848, "symmetry": "A′ (⊥ b)", "relative_intensity": 29, "raman_active": true, "kinetic_energy": "O 82%, Mo 17%", "motion": "stretches Mo–O"}, {"frequency_cm-1": 878, "symmetry": "A″ (∥ b)", "relative_intensity": 1, "raman_active": true, "kinetic_energy": "O 84%, Mo 16%", "motion": "stretches Mo–O"}, {"frequency_cm-1": 928, "symmetry": "A′ (⊥ b)", "relative_intensity": 7, "raman_active": true, "kinetic_energy": "O 90%", "motion": "stretches Mo–O"}, {"frequency_cm-1": 948, "symmetry": "A″ (∥ b)", "relative_intensity": 3, "raman_active": true, "kinetic_energy": "O 95%", "motion": "stretches Mo–O"}]}, "ground_state": {"method": "r²SCAN", "program": "dft", "energy_above_hull_meV_per_atom": 0, "magnetic_order": "none"}, "notes_on_the_results": {"notes": ["The Born charges, as means over directions and each element's atoms, are 2.75 for Ba, 5.65 for Mo, −1.91 for O and −1.35 for F. A line's dipole needn't follow from the mean Born charges, since their principal values run from 3.87 to 8.37 for Mo, from −5.98 to −0.65 for O and from −2.07 to −0.70 for F."]}, "run_times": {"this_property": ["r²SCAN DFPT Γ-point phonons, permittivity and Born charges with their ground state (20 atoms, 32 k-points, further k-points of its own for the field's response): 86 s on 16 vCPUs (Intel Xeon)."]}}